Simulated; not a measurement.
{"formula": "Ti3AuAl2", "space_group": "P4/mmm", "property": "relaxed structure and formation energy", "method": {"name": "r²SCAN", "program": "our DFT code", "known_error": "On alloys and other crystals with few anions or none in our tests, it missed measured formation enthalpies by 0.05 eV per atom and volumes by 1.5% on average. Its competing phases and elements may have used any of our builds. Put on one zero, their energies agreed within 0.13 meV per atom in nine of ten, but about one magnetic run in fifty ended in another state."}, "notes": ["A learned potential took the relaxation's first steps, and DFT finished it. No distortion of lower symmetry was looked for, except any that an order of spins or orbitals brings, so the crystal may be unstable against one.", "The values with spin–orbit coupling rest on a further run, with no atom moved and the spins started along c. All the others leave it out. In our tests on six compounds, our DFT code and VASP differed by 0.01 eV per atom on average in the coupling's effect on the formation energy.", "The hull is built from a list of measured and predicted phases of these elements, in the same method. Most of those were relaxed by a learned potential and then loosely by DFT, which in a few left the potential's cell as it was.", "In our tests the cohesive energies of 22 transition metals missed by 0.4 eV per atom on average, and a compound carries its elements' errors in proportion.", "The states at the Fermi level are averaged over about 0.1 eV.", "A label such as Ti1 counts that element's sites, in the structure's order.", "The formation energy is relative to ω-Ti (lower in r²SCAN than its usual form), fcc Au and fcc Al.", "r²SCAN can give a metal moments that are too large, or that the real one lacks, and can choose the wrong order."], "values": {"formation_energy_eV_per_atom": -0.446, "energy_above_hull_meV_per_atom": 55, "cohesive_energy_eV_per_atom": 4.56, "band_gap_eV": 0.0, "states_at_fermi_level_per_eV_per_atom": 0.6, "unenhanced_sommerfeld_coefficient_mJ_per_K2_per_mol_of_atoms": 1.43, "density_g_per_cm3": 6.66, "volume_Å3_per_atom": 16.38, "magnetic_order": "antiferromagnetic", "kind_of_order_is_decided_in_this_method": true, "net_moment_μB_per_formula_unit": 0.0, "formation_energy_with_spin_orbit_eV_per_atom": -0.459, "band_gap_with_spin_orbit_eV": 0.0, "states_at_fermi_level_with_spin_orbit_per_eV_per_atom": 0.6, "dimensions_of_bonding": 3, "is_polar": false, "nearest_neighbours_Å": {"Ti–Al": 2.84, "Au–Au": 2.85, "Ti–Ti": 2.85}, "neighbours": {"Ti1": "8 Al at 2.84 Å and 4 Ti at 2.85 Å [cuboctahedron]", "Ti2": "4 Ti at 2.85 Å, 4 Al at 2.85 Å and 4 Au at 2.87 Å [cuboctahedron]", "Au": "4 Au at 2.85 Å and 8 Ti at 2.87 Å [cuboctahedron]", "Al": "8 Ti (4 at 2.84 and 4 at 2.85 Å) and 4 Al at 2.85 Å [cuboctahedron]"}, "lowest_mixture_of_other_formulas": [{"formula": "Ti6AuAl5", "space_group": "P2/m", "share_of_atoms": 0.5, "formation_energy_eV_per_atom": -0.478, "structure_is_by_analogy": true}, {"formula": "Ti2AuAl", "space_group": "P4/mmm", "share_of_atoms": 0.5, "formation_energy_eV_per_atom": -0.519, "structure_is_from": "OQMD"}], "energy_above_that_mixture_meV_per_atom": 52}, "structure": {"cell": {"a": 2.847, "c": 12.128}, "sites": [["Ti", "1a", 0, 0, 0], ["Ti", "2g", 0, 0, 0.3317], ["Au", "1d", 0.5, 0.5, 0.5], ["Al", "2h", 0.5, 0.5, 0.1657]], "relaxed_in": "r²SCAN", "before_relaxation": {"source": "a calculated one from the Alexandria database", "space_group": "P4/mmm", "cell": {"a": 2.879, "c": 11.908}, "sites": [["Ti", "1a", 0, 0, 0], ["Ti", "2g", 0, 0, 0.3294], ["Au", "1d", 0.5, 0.5, 0.5], ["Al", "2h", 0.5, 0.5, 0.1668]]}}, "notes_on_the_results": {"notes": ["The crystal lies 55 meV per atom above another structure of this formula, one from OQMD in space group Cmmm. That structure has a formation energy of −0.501 eV per atom and 16.3 Å³ per atom, and is listed with 6 atoms in its primitive cell. On its own mesh of k-points, that structure's gap is zero in r²SCAN."]}, "run_times": {"relaxation_and_ground_state": ["The learned potential PET-MAD, first guess at the structure, which DFT may not use (6 atoms): 11 s on 4 vCPUs (AMD EPYC).", "Our DFT code, r²SCAN single point, 14 runs: from 3 s (6 atoms, 288 k-points, light settings) to 32 s (12 atoms, 144 k-points, spin-polarised, light settings) on 4 vCPUs, summing to 4.2 min.", "Our DFT code, r²SCAN single point, 5 runs (spin-polarised): from 28 s (24 atoms, 108 k-points, light settings) to 90 s (24 atoms, 288 k-points) on 16 vCPUs (Intel Xeon), summing to 4.2 min.", "Our DFT code, r²SCAN relaxation, 8 runs (spin-polarised): from 14 s (6 atoms, 392 k-points, 6 steps) to 2.3 min (24 atoms, 288 k-points, 4 steps) on 16 vCPUs (Intel Xeon), summing to 6.7 min.", "Our DFT code, r²SCAN single point, 3 runs (12 atoms, 144 k-points, spin-polarised, light settings): 89 s to 2.1 min each on 4 vCPUs, summing to 5.6 min.", "Our DFT code, r²SCAN single point with band energies (12 atoms, 576 k-points, bands at 126 k-points, spin-polarised): 29 s on 16 vCPUs (Intel Xeon).", "Our DFT code, r²SCAN single point with density of states (12 atoms, 98 k-points, 784-point k-mesh for the density of states, spin-polarised): 20 s on 16 vCPUs (Intel Xeon).", "Our DFT code, r²SCAN+SOC single point with density of states (12 atoms, 98 k-points, 784-point k-mesh for the density of states): 46 s on 16 vCPUs (Intel Xeon).", "Together these used 4.0 vCPU-hours."]}}